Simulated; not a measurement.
{"formula": "Ge3SiO8", "space_group": "P3_221", "property": "point defect", "of": {"defect": "Sb on Ge's site", "site": ["Ge", "3a", 0.2703, 0, "2/3"]}, "method": {"name": "HSE06 supercell at one k-point, with the atoms relaxed from where r²SCAN left them after a search in PBEsol, and corrected for its size, with r²SCAN's changes of energy in a larger supercell of 144 atoms", "program": "VASP 6.6.1, with our DFT code for the band gap and the permittivities, and pydefect 0.10.1 for the correction", "known_error": "Twenty donors' levels were 0.13 eV from measured ones on average, but the eight deeper than 0.1 eV were 0.3 off and the worst 1.2; those tests had no larger supercell and no relaxation in the hybrid."}, "notes": ["Only the nearest neighbours are listed, so longer bonds may be left out. An element's sites are numbered in the order in which the structure lists them.", "The remaining notes are on the crystal's structure and ground state.", "The gap in r²SCAN is typically 20 to 30% too narrow, by our tests."], "caution": "Some of these results are doubtful; see the notes after them.", "structure": {"cell": {"a": 9.944, "c": 5.6}, "sites": [["Ge", "3a", 0.2703, 0, "2/3"], ["Ge", "6c", 0.2274, 0.73, 0.0142], ["Si", "3a", 0.7774, 0, "2/3"], ["O", "6c", 0.0523, 0.7101, 0.109], ["O", "6c", 0.0579, 0.1987, 0.0944], ["O", "6c", 0.1476, 0.4494, 0.4339], ["O", "6c", 0.1943, 0.5485, 0.9233]], "relaxed_in": "r²SCAN", "starting_structure": "an ordered model of a disordered alloy, made by putting other elements into a structure from the Materials Project or the Crystallography Open Database and relaxing it with the learned potential PET-OMat"}, "values": {"host_band_gap_eV": 5.94, "stable_charges": [1, 0, -1], "transition_levels": [{"charges": "+1/0", "above_valence_band_eV": 3.8, "below_conduction_band_eV": 2.15}, {"charges": "0/-1", "above_valence_band_eV": 3.97, "below_conduction_band_eV": 1.97}], "capture_of_a_carrier": {"charge_before": 0, "captures": "hole", "zero_phonon_line_eV": 3.8, "relaxation_energy_eV": 1.67, "mean_phonon_energy_meV": 70, "huang_rhys_factor": null, "classical_barrier_to_nonradiative_capture_eV": 0.68, "emission_peak_if_radiative_eV": 2.13, "emission_width_at_300_K_eV": 0.86}}, "ground_state": {"method": "r²SCAN", "program": "our DFT code", "energy_above_hull_meV_per_atom": 51, "magnetic_order": "none"}, "notes_on_the_results": {"notes": ["Charges from +1 to −1 were calculated, in a supercell of 72 atoms whose images lie 9.9 Å apart. There, at one mean-value k-point, away from Γ, VASP relaxed 28 defect structures with PBEsol, and then, with r²SCAN, the best at each charge that the defect held. A relaxation stops, often at its first step in the second functional, once it is predicted to gain under 4 meV more in the first or 8 meV in the second, and that gain is counted. One that runs out of steps may have up to 50 meV left. The size correction (after Kumagai and Oba) uses a static permittivity of 5.5 to 5.7 by axis. Each of two sites of Ge had its own search through the charges. The numbers here are for the site Ge1, on which the defect costs least in r²SCAN, to within 0.05 eV, at a charge of −1.", "VASP then relaxed the perfect cell and three of the defect's structures in HSE06, on the same lattice. The perfect cell's atoms moved by up to 0.02 Å, which gained 0.06 eV, and the defect's structures were given the same moves beforehand. The valence-band top is the perfect cell's highest level, moved by r²SCAN's step from its k-point to the true top. The gap of 5.94 eV is HSE06's by our DFT code on r²SCAN's structure, plus the 0.09 eV by which relaxing widened it at the cell's k-point.", "With r²SCAN, VASP also relaxed the states that are stable or nearly so in a larger supercell, of 144 atoms whose images lie 11.4 Å apart, and corrected them likewise. That changed their energies by +0.01 eV at +1, −0.07 eV at 0 and +0.14 eV at −1. HSE06 wasn't run in that cell, and its energies at those charges are given the same changes. A still larger cell might move a level by up to as much again, either way.", "As the Fermi level rises through the gap, the defect's charge goes from +1 to 0, then −1. (+1/0) lies 3.80 eV above the valence-band top and 2.15 eV below the conduction-band bottom. (0/−1) lies 3.97 eV above the valence-band top and 1.97 eV below the conduction-band bottom.", "Counting from the valence-band top, the study from r²SCAN's energies, in HSE06's gap of 5.85 eV on r²SCAN's structure, has (+1/0) at 3.72 eV; (0/−1) at 3.82 eV.", "At a charge of +1, it has 4 O at 1.85 Å, where Ge had 4 O at 1.74 Å. At a charge of 0, with one unpaired electron and 82% of the atoms' spin on one Sb and two O, it has 4 O at 1.92 to 2.00 Å, where Ge had 4 O at 1.74 Å, and lies 0.3 Å off the site. At a charge of −1, it has 3 O at 1.94 to 1.97 Å, where Ge had 4 O at 1.74 Å (of which 1 O is now 2.89 Å away), and lies 0.5 Å off the site, and one O atom has moved 1.6 Å away from the defect's site.", "The defect's own relaxation in HSE06 gained 0.01 eV at +1, 0.13 eV at 0 and 0.04 eV at −1.", "At a charge of 0 the defect can capture a hole from the valence-band top, which frees 3.80 eV. The atoms then move, by 5.3 amu^½ Å in mass-weighted distance, and give 1.67 eV to phonons, so the emission peaks at 2.13 eV. Of that relaxation, 0.34 eV is the correction for the cell's size, mostly for the ions' polarisation beyond it. The motion and its forces are only those within the cell. By the forces that set off that motion, the phonons' mean energy is 70 meV, and so the Huang–Rhys factor is 24. That makes the band 0.80 eV wide at half its height in the cold, and 0.86 eV at 300 K. The two states' parabolas cross 0.68 eV up, which is the classical barrier to capture without light. Any error in HSE06's gap passes into these energies. Stiff modes rule the phonons' mean energy, and far softer ones the atoms' motion, so that Huang–Rhys factor can't be trusted. In our one test, HSE06 put the emission of C in GaN 0.6 eV too low.", "The levels on the other site are only for information, and are from r²SCAN's energies in the first supercell, counted from HSE06's valence-band top. On Ge2 it costs 0.07 eV more in mid-gap, and has (+1/0) at 3.65 eV; (0/−1) at 4.17 eV.", "The charge 0 is stable by only 0.09 eV, which is within this method's error, so it may not be stable at all. HSE06 often makes so wide a gap too narrow, by a few tenths of an eV or, in the widest, by over 2 eV, so levels may lie further from one edge or both than is given, and one just inside the true gap may be missed."]}, "run_times": {"this_property": ["Our DFT code, r²SCAN single point (36 atoms, 36 k-points): 34 s on 4 vCPUs (Intel Xeon 6975P-C).", "Our DFT code, HSE06 single point with band energies (36 atoms, 16 k-points, bands at 2 k-points): 92 s on 16 vCPUs (AMD EPYC).", "Our DFT code, r²SCAN single point with band energies (36 atoms, 36 k-points, bands at 4 k-points): 26 s on 4 vCPUs (AMD EPYC).", "Our DFT code, r²SCAN DFPT Γ-point phonons, permittivity and Born charges with their ground state (36 atoms, 36 k-points, further k-points of its own for the field's response): 3.3 min on 16 vCPUs (AMD EPYC).", "pydefect, finite-size charge corrections, 31 runs: 2 to 3 s each on 4 vCPUs (AMD EPYC), summing to 75 s.", "Its runs, timed or not, include those on the perfect crystal, and the semilocal search for the defect's structures."]}}